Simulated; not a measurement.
{"formula": "K2Fe(SO4)2·6H2O", "space_group": "P2_1/c", "property": "surface energy and band edges", "of": {"face": "(1 0 -2)", "termination": "half a plane of H, with half a plane of H at 0.32 Å and H at 0.54 Å beneath it as cut"}, "method": {"name": "r²SCAN+U (U = 2.5 eV on Fe) on a slab, with HSE06 for the band edges that are marked so", "program": "dft", "known_error": "Magnets with a gap are untested, and on ten faces of other crystals ionisation energies were on average 0.8 eV too low in r²SCAN and 0.4 eV off in HSE06, and up to 1.7 and 1.1 too low. No slab in those tests had a U."}, "notes": ["The slab was started in the crystal's magnetic order, and no other was tried at the face.", "The band edges are the crystal's own, and leave out the face's states in the gap.", "The moments are sizes, for each element's outermost atoms, however deep those lie. Each is within a sphere whose radius is about 0.4 of its atom's shortest bond, so a change in that bond at the face changes the value by that alone.", "The cut isn't flat, but goes round some atoms.", "The cut breaks 7.4 K–O (2.90 to 2.92 Å) bonds per nm², besides 7.4 H···O (1.68 to 1.83 Å) hydrogen bonds, for the two new faces together.", "The slab is bare and stoichiometric. A learned potential (PET-OMat) chose its cut and starting positions, from which r²SCAN+U relaxed it, with its middle held. A reconstruction may have been missed.", "The remaining notes are on the crystal's structure and ground state.", "In our tests on oxides, the gap in r²SCAN with a U missed measured ones by 0.5 eV on average, and was about as often too wide as too narrow.", "r²SCAN+U can choose the wrong magnetic order, or give one to a crystal that really has none."], "caution": "Some of these results are doubtful; see the notes after them.", "values": {"surface_energy_J_per_m2": 0.26, "ionisation_energy_eV": 4.63, "electron_affinity_eV": 0.92, "ionisation_energy_hse06_eV": 4.88, "electron_affinity_hse06_eV": 0.55, "gap_at_face_eV": 3.35, "empty_surface_states_below_conduction_bottom_eV": 0.36, "tensile_surface_stress_averaged_over_directions_N_per_m": 0.4, "outer_atoms_move_out_from_slab_middle_A": {"H": -1.0}, "moment_within_spheres_of_topmost_atoms_μB": {"Fe": 3.5}, "their_moment_within_spheres_in_the_crystal_μB": {"Fe": 3.47}}, "structure": {"cell": {"a": 6.19, "b": 12.146, "c": 8.995, "beta": 103.9}, "sites": [["K", "4e", 0.3427, 0.1579, 0.634], ["Fe", "2a", 0, 0, 0], ["H", "4e", -0.0054, 0.194, 0.8528], ["H", "4e", 0.0779, 0.6035, 0.774], ["H", "4e", 0.099, 0.1245, 0.2579], ["H", "4e", 0.3263, 0.0894, 0.2234], ["H", "4e", 0.3325, 0.6472, 0.5267], ["H", "4e", 0.3375, 0.5629, 0.3939], ["S", "4e", 0.2767, 0.6331, 0.0868], ["O", "4e", 0.0283, 0.119, 0.8246], ["O", "4e", 0.0531, 0.6691, 0.1018], ["O", "4e", 0.1761, 0.1162, 0.1755], ["O", "4e", 0.2582, 0.5736, 0.9413], ["O", "4e", 0.2986, 0.5704, 0.4932], ["O", "4e", 0.38, 0.5587, 0.2157], ["O", "4e", 0.4238, 0.7306, 0.093]], "relaxed_in": "r²SCAN+U (U = 2.5 eV on Fe)", "starting_structure": "a measured one from the Crystallography Open Database", "slab": {"atoms": 310, "thickness_A": 20.1, "surface_cell": {"a": 12.15, "b": 13.44, "gamma": 90.0}}}, "ground_state": {"method": "r²SCAN+U", "program": "dft", "energy_above_hull_meV_per_atom": 0, "magnetic_order": "ferromagnetic", "kind_of_order_is_decided_in_this_method": false}, "notes_on_the_results": {"notes": ["Relaxing moves H atoms by up to 1.7 Å, so the values are of a face that has rearranged, and may no longer end as it was cut.", "The lowest of the face's empty states lies only 1.27 eV under the vacuum level, and so may reach well outside the face.", "In HSE06 the crystal and the slab may have their open shells in different states, so its band edges are less sure.", "In the slab's middle, the orbitals that have a U started from the crystal's own filling. Near its faces they went on from a thinner slab's, which had started from that too. The free atoms were slightly shaken. Some or all of the outer Fe ions ended in another filling than the crystal's. The outer ions' other fillings weren't searched, and one may lie lower.", "The remaining notes are on the crystal's structure and ground state.", "The magnetic order is undecided, since the lowest states are too close to rank with confidence."]}, "run_times": {"this_property": ["The learned potential PET-OMat, first guess at the structure, which DFT may not use (62 atoms): 25 s on 4 vCPUs (AMD EPYC).", "The learned potential PET-OMat, screening and relaxations of candidate slabs, 5 runs: from 10 s (at most 96 atoms) to 31 min (at most 200 atoms, 13 faces) on 16 vCPUs, summing to 42 min.", "r²SCAN+U relaxation in a fixed cell, 9 runs (spin-polarised): from 87 s (62 atoms, 24 k-points, 6 steps) to 39 min (186 atoms, 4 k-points, cell with vacuum, 22 steps) on 16 vCPUs, summing to 96 min.", "r²SCAN+U relaxation in a fixed cell (310 atoms, 4 k-points, spin-polarised, cell with vacuum, 7 steps): 11 min on 32 vCPUs (AMD EPYC).", "r²SCAN+U single point, 13 runs (spin-polarised): from 24 s (62 atoms, 24 k-points) to 5.7 min (310 atoms, 4 k-points, cell with vacuum) on 16 vCPUs, summing to 22 min.", "r²SCAN+U single point with band energies, 5 runs (spin-polarised): from 15 s (62 atoms, 12 k-points, bands at 1 k-point) to 21 min (310 atoms, 4 k-points, bands at 14 k-points, cell with vacuum) on 16 vCPUs, summing to 34 min.", "HSE06 single point with band energies (62 atoms, 12 k-points, bands at 4 k-points, spin-polarised): 61 s on 32 vCPUs (AMD EPYC).", "HSE06 single point, 2 runs (spin-polarised, cell with vacuum): 40 min (62 atoms, 4 k-points) and 1.8 h (186 atoms, 1 k-point) on 16 vCPUs (AMD EPYC).", "HSE06 single point (124 atoms, 2 k-points, spin-polarised, cell with vacuum): 50 min on 32 vCPUs (AMD EPYC).", "Together these used 125 vCPU-hours.", "These runs were for 4 cuts of its faces together."]}}